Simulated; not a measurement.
{"formula": "In2Ge2O7", "space_group": "C2/m", "property": "Seebeck coefficient against doping and temperature", "of": {"carriers": "electrons"}, "method": {"name": "Boltzmann equation at a constant relaxation time, on HSE06's bands with spin–orbit coupling, as our own script fitted them to its levels and r²SCAN's", "program": "The DFT code and BoltzTraP2 26.3.1", "known_error": "In our only tests with gaps over 1 eV in r²SCAN, on three oxides and TiCoSb, whose gaps reach 2.2 eV, it fell short of all 14 measured coefficients, typically by a third."}, "notes": ["BoltzTraP2 interpolated the bands from 343 k-points that symmetry leaves distinct, and misses further points near the edges by about 2 meV.", "Each mass is that of one parabolic band with as many electrons and the same conductivity or Seebeck coefficient.", "The values without an axis are for grains of all orientations side by side. In so low a symmetry the axes are the conductivity's principal ones, which are found anew at each doping and temperature.", "While one sign of carrier conducts, the coefficient depends on how the relaxation time changes with energy, and not on its length. The second set of values has scattering in proportion to the density of states, which in doped crystals missed measurements by more, nearly always falling short, and sometimes had the wrong sign.", "The highest power factor is sought among the dopings of 10¹⁷ to 10²¹ per cm³ that give the coefficient the carriers' own sign, and leave the Fermi level within 0.5 eV of the gap.", "Doping only moves the Fermi level in the static crystal's bands, which is crude at 10²¹ per cm³. Phonon drag and polarons are left out, and whether the crystal can be so doped or so heated isn't calculated.", "The remaining notes are on the crystal's structure and ground state.", "The gap in r²SCAN is typically 20 to 30% too narrow, by our tests."], "caution": "Some of these results are doubtful; see the notes after them.", "values": {"net_doping_per_cm3": [1e+18, 1e+19, 1e+20, 1e+21], "seebeck_coefficient_microvolt_per_K": {"300 K": [-330, -149, -40, null], "600 K": [-420, -229, -78, null], "900 K": [-474, -280, -112, null]}, "seebeck_coefficient_with_scattering_by_density_of_states_microvolt_per_K": {"300 K": [-282, -112, -23, null], "600 K": [-371, -183, -48, null], "900 K": [-423, -230, -73, null]}, "seebeck_coefficient_by_axis_microvolt_per_K": {"best conducting": {"300 K": [-330, -149, -40, null], "600 K": [-420, -229, -79, null], "900 K": [-474, -280, -112, null]}, "second": {"300 K": [-331, -150, -41, null], "600 K": [-421, -229, -79, null], "900 K": [-475, -280, -112, null]}, "third": {"300 K": [-330, -149, -40, null], "600 K": [-420, -228, -78, null], "900 K": [-473, -279, -111, null]}}, "conductivity_over_relaxation_time_1e18_per_ohm_m_s": {"300 K": [0.099, 0.97, 8.9, null], "600 K": [0.096, 0.95, 8.8, null], "900 K": [0.093, 0.92, 8.7, null]}, "conductivity_over_relaxation_time_by_axis_1e18_per_ohm_m_s": {"best conducting": {"300 K": [0.1, 1.0, 9.4, null], "600 K": [0.1, 0.99, 9.3, null], "900 K": [0.097, 0.97, 9.1, null]}, "second": {"300 K": [0.098, 0.97, 9.0, null], "600 K": [0.095, 0.95, 8.8, null], "900 K": [0.093, 0.92, 8.7, null]}, "third": {"300 K": [0.094, 0.93, 8.4, null], "600 K": [0.091, 0.9, 8.3, null], "900 K": [0.088, 0.87, 8.2, null]}}, "fermi_level_above_the_conduction_band_bottom_eV": {"300 K": [-0.03, 0.05, 0.26, null], "600 K": [-0.12, 0.01, 0.25, null], "900 K": [-0.23, -0.04, 0.24, null]}, "conductivity_mass_in_electron_masses": {"300 K": [0.29, 0.29, 0.32, null], "600 K": [0.29, 0.3, 0.32, null], "900 K": [0.3, 0.31, 0.33, null]}, "seebeck_mass_in_electron_masses": {"300 K": [0.28, 0.28, 0.29, null], "600 K": [0.28, 0.28, 0.29, null], "900 K": [0.29, 0.29, 0.3, null]}, "highest_power_factor_over_relaxation_time_1e10_W_per_m_K2_s": {"300 K": 2.2, "600 K": 6.1, "900 K": 11}, "doping_at_that_power_factor_per_cm3": {"300 K": 1e+19, "600 K": 4e+19, "900 K": 7e+19}, "seebeck_coefficient_at_that_power_factor_microvolt_per_K": {"300 K": -129, "600 K": -131, "900 K": -135}, "gap_of_these_bands_eV": 3.86}, "structure": {"cell": {"a": 6.7, "b": 8.825, "c": 4.944, "beta": 102.47}, "sites": [["In", "4g", 0, 0.3072, 0], ["Ge", "4i", 0.2338, 0, 0.407], ["O", "2c", 0, 0, 0.5], ["O", "4i", 0.4087, 0, 0.7269], ["O", "8j", 0.2399, 0.1654, 0.2116]], "relaxed_in": "r²SCAN", "starting_structure": "a measured one from the Crystallography Open Database"}, "ground_state": {"method": "r²SCAN", "program": "dft", "energy_above_hull_meV_per_atom": 0, "magnetic_order": "none"}, "notes_on_the_results": {"notes": ["The bands are r²SCAN's, corrected by a fit to HSE06's own levels at 48 k-points. Near the edges the fit misses a point that is left out of it by about 6 meV, on average.", "The bands have a gap of 3.86 eV, against a gap of 2.75 eV in r²SCAN with spin–orbit coupling.", "Within 0.3 eV of their bottom, the conduction bands have minima at Γ (one valley).", "A null Seebeck coefficient at one doping is where the Fermi level would lie over 0.5 eV beyond the gap, which wasn't calculated."]}, "run_times": {"this_property": ["r²SCAN+SOC single point with band energies, 6 runs (11 atoms, 75 k-points): from 12 s (bands at 12 k-points) to 29 s (bands at 129 k-points) on 16 vCPUs (AMD EPYC), summing to 2.1 min.", "Gaussian-process model of a hybrid's correction to the bands, 3 runs: 1 to 3 s each on 4 vCPUs (Intel Xeon), summing to 6 s.", "HSE06+SOC single point with band energies, 2 runs (11 atoms, 30 k-points, light settings): 4.0 min (bands at 20 k-points) and 5.9 min (bands at 16 k-points) on 16 vCPUs.", "BoltzTraP2, band interpolation and Boltzmann transport (11 atoms, 10 bands, 343 irreducible k-points): 7 s on 4 vCPUs (Intel Xeon).", "BoltzTraP2, band interpolation and search for valleys (11 atoms, 10 bands, 343 irreducible k-points): 4 s on 4 vCPUs (Intel Xeon).", "Together these used 3.2 vCPU-hours."]}}